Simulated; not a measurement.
{"formula": "CsB5O8", "space_group": "Pnma", "property": "electric field gradients and quadrupole couplings", "method": {"name": "r²SCAN", "program": "dft", "known_error": "In our tests on 74 crystals, 83 quadrupole couplings of various elements lay typically 10% from the measured ones, and within 25% four times in five, though small ones can be far off."}, "notes": ["The gradients are for atoms at rest. Vzz is the tensor's principal value of largest size. A coupling is the size of eQVzz/h, for the isotope's tabulated quadrupole moment Q (Stone, IAEA, INDC(NDS)-0833, 2021). A site's number counts its element's sites in the structure's order.", "The remaining notes are on the crystal's structure and ground state.", "A real form can lie above another if it is made at high pressure or temperature. DFT can also misrank two forms, as r²SCAN puts rutile above anatase, and hcp Co above bcc.", "The gap in r²SCAN is typically 20 to 30% too narrow, by our tests."], "caution": "Some of these results are doubtful; see the notes after them.", "structure": {"cell": {"a": 7.957, "b": 9.616, "c": 8.368}, "sites": [["Cs", "4c", 0.0445, 0.25, 0.2113], ["B", "4c", 0.4125, 0.25, 0.8846], ["B", "8d", 0.229, 0.1373, 0.6511], ["B", "8d", 0.2485, 0.529, 0.4157], ["O", "4c", 0.0988, 0.25, 0.6171], ["O", "4c", 0.3488, 0.25, 0.7154], ["O", "8d", 0.1402, 0.6272, 0.4702], ["O", "8d", 0.1824, 0.0364, 0.7657], ["O", "8d", 0.206, 0.5836, 0.0048]], "relaxed_in": "r²SCAN", "starting_structure": "a calculated one from the Materials Project"}, "values": {"sites": {"Cs": {"Vzz_1e21_V_per_m2": 2.56, "asymmetry": 0.58, "isotope": "133Cs", "quadrupole_coupling_size_MHz": 0.212, "highest_NQR_line_MHz": 0.044}, "B1": {"Vzz_1e21_V_per_m2": -0.57, "asymmetry": 0.72, "Vzz_axis": "along b", "isotope": "11B", "quadrupole_coupling_size_MHz": 0.557, "highest_NQR_line_MHz": 0.302}, "B2": {"Vzz_1e21_V_per_m2": -0.92, "asymmetry": 1.0, "isotope": "11B", "quadrupole_coupling_size_MHz": 0.899, "highest_NQR_line_MHz": 0.519}, "B3": {"Vzz_1e21_V_per_m2": 2.43, "asymmetry": 0.1, "Vzz_axis": "at 89° to its shortest bond (to O)", "isotope": "11B", "quadrupole_coupling_size_MHz": 2.38, "highest_NQR_line_MHz": 1.19}, "O1": {"Vzz_1e21_V_per_m2": -12.2, "asymmetry": 0.32, "isotope": "17O", "quadrupole_coupling_size_MHz": 7.54, "highest_NQR_line_MHz": 2.22}, "O2": {"Vzz_1e21_V_per_m2": -10.5, "asymmetry": 0.33, "isotope": "17O", "quadrupole_coupling_size_MHz": 6.51, "highest_NQR_line_MHz": 1.92}, "O3": {"Vzz_1e21_V_per_m2": 8.9, "asymmetry": 0.12, "isotope": "17O", "quadrupole_coupling_size_MHz": 5.51, "highest_NQR_line_MHz": 1.65}, "O4": {"Vzz_1e21_V_per_m2": 8.9, "asymmetry": 0.23, "isotope": "17O", "quadrupole_coupling_size_MHz": 5.51, "highest_NQR_line_MHz": 1.63}, "O5": {"Vzz_1e21_V_per_m2": 9.6, "asymmetry": 0.28, "isotope": "17O", "quadrupole_coupling_size_MHz": 5.94, "highest_NQR_line_MHz": 1.76}}}, "ground_state": {"method": "r²SCAN", "program": "dft", "energy_above_hull_meV_per_atom": 6, "magnetic_order": "none"}, "notes_on_the_results": {"notes": ["By Löwdin's projections, B1's p orbital along the axis of Vzz holds 0.58 electrons, and the two across it 0.58 each on average; B2's p orbital along the axis of Vzz holds 0.61 electrons, and the two across it 0.55 each on average; B3's p orbital along the axis of Vzz holds 0.53 electrons, and the two across it 0.62 each on average. These counts move charge from anions to cations, so they compare only between sites with like neighbours, and to about 0.03 electron. In our tests an imbalance of under 0.2 electron followed the gradient poorly.", "Where the asymmetry is near 1, Vzz's sign and axis say little.", "The remaining notes are on the crystal's structure and ground state.", "The crystal lies 6 meV per atom above another structure of this formula, one from the Materials Project in space group Pbca."]}, "run_times": {"this_property": ["r²SCAN single point with electric field gradients (56 atoms, 72 k-points): 19 s on 16 vCPUs (AMD EPYC).", "r²SCAN single point (56 atoms, 72 k-points): 28 s on 16 vCPUs (AMD EPYC).", "Together these used 13 vCPU-minutes."]}}